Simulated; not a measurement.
{"formula": "Mg2InAl", "space_group": "P4/mmm", "property": "plasma frequency and Fermi velocity", "method": {"name": "r²SCAN", "program": "The DFT code and BoltzTraP2 26.3.1", "known_error": "In our tests on 28 metals, its plasma frequencies missed the measured ones by 13% in the median and were mostly too high, most of all in the magnets Fe and FeSn, at 1.7 and 2.6 times the measured."}, "notes": ["BoltzTraP2 interpolated the bands from 10890 irreducible k-points. The sums over the Fermi surface are at 300 K, without spin–orbit coupling. The plasma frequency is Drude's, unscreened. All electrons are taken to have one mean free path λ, which isn't calculated. Correlations that make electrons heavier are left out."], "structure": {"cell": {"a": 3.108, "c": 8.612}, "sites": [["Mg", "2g", 0, 0, 0.2653], ["In", "1c", 0.5, 0.5, 0], ["Al", "1d", 0.5, 0.5, 0.5]], "relaxed_in": "r²SCAN", "starting_structure": "a calculated one from the Alexandria database"}, "values": {"plasma_frequency_eV": 9.0, "rms_fermi_velocity_1e5_m_per_s": 13.3, "resistivity_times_mean_free_path_1e-16_ohm_m2": 8.42, "lowest_plasma_frequency_eV": 8.09, "highest_plasma_frequency_eV": 9.42, "resistivity_times_mean_free_path_along_best_axis_1e-16_ohm_m2": 7.82, "resistivity_times_mean_free_path_along_worst_axis_1e-16_ohm_m2": 9.94}, "ground_state": {"method": "r²SCAN", "program": "dft", "energy_above_hull_meV_per_atom": 45, "magnetic_order": "none"}, "notes_on_the_results": {"notes": ["The plasma frequency is 9.42 eV in the ab plane and 8.09 along c, with a root mean square of 9.00. On their own k-mesh, these sums have 0.36 states per eV and atom at the Fermi level.", "The resistivity times λ is 7.82 × 10⁻¹⁶ Ω m² in the ab plane and 9.94 along c, with a harmonic mean of 8.42."]}, "run_times": {"this_property": ["r²SCAN single point with band energies, 8 runs (4 atoms, 486 k-points): from 6 s (bands at 98 k-points) to 12 s (bands at 576 k-points) on 4 vCPUs, summing to 61 s.", "r²SCAN single point with band energies, 5 runs (4 atoms, 486 k-points): from 5 s (bands at 1,496 k-points) to 17 s (bands at 3,872 k-points) on 16 vCPUs, summing to 60 s.", "BoltzTraP2, band interpolation and Boltzmann transport, 4 runs (4 atoms, 4 bands): from 10 s (234 irreducible k-points) to 19 s (1,496 irreducible k-points) on 4 vCPUs (Intel Xeon), summing to 57 s.", "BoltzTraP2, band interpolation and Boltzmann transport, 2 runs (4 atoms, 4 bands): 69 s (3,872 irreducible k-points) and 9.0 min (10,890 irreducible k-points) on 32 vCPUs.", "Together these used 5.8 vCPU-hours."]}}